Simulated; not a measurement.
{"formula": "C10H11ClO3", "space_group": "Cc", "property": "effective masses", "method": {"name": "r²SCAN+rVV10 without spin–orbit coupling or phonons, as the bare bands' conductivity masses, averaged over each edge's carriers at 300 K", "program": "The DFT code and BoltzTraP2 26.3.1"}, "notes": ["A carrier's mass is the harmonic mean over directions.", "The distance to the next band is the least at one k-point, among the states within 0.1 eV of the edge.", "Values are capped at 50 mₑ. A heavier mass is only rough, and the interpolation's noise can make it far too light.", "Coordinates of k are in the reciprocal axes of the conventional cell.", "The remaining notes are on the crystal's structure and ground state.", "In a crystal of molecules, the gap in r²SCAN+rVV10 was typically 35 to 45% narrower than by G₀W₀ in our tests."], "values": {"electron_mass_mₑ": 10, "electron_masses_by_direction_mₑ": {"at 8° from a": 4.3, "at 8° from the normal to the ab plane": 26, "along b": 38}, "electron_density_of_states_mass_mₑ": 12, "effective_density_of_conduction_states_at_300_K_per_cm3": 1e+21, "conduction_bottom_at": "near k = (0.5, 0.17, −0.2)", "distance_to_the_next_conduction_band_eV": 0.0, "hole_mass_mₑ": 10, "hole_masses_by_direction_mₑ": {"at 4° from a": 4.2, "at 4° from the normal to the ab plane": 20, "along b": "over 50"}, "hole_density_of_states_mass_mₑ": 13, "effective_density_of_valence_states_at_300_K_per_cm3": 1.2e+21, "valence_top_at": "near k = (0.36, 1, −0.04)", "distance_to_the_next_valence_band_eV": 0.0}, "structure": {"cell": {"a": 4.97, "b": 24.25, "c": 7.803, "beta": 105.79}, "sites": [["C", "4a", 0, 0.0791, 0], ["C", "4a", 0.0532, 0.2477, 0.5704], ["C", "4a", 0.0316, 0.1242, 0.1144], ["C", "4a", 0.1351, 0.0794, 0.8649], ["C", "4a", 0.1509, 0.4008, 0.9416], ["C", "4a", 0.1974, 0.1692, 0.0935], ["C", "4a", 0.2538, 0.4169, 0.7834], ["C", "4a", 0.2952, 0.2624, 0.1312], ["C", "4a", 0.3023, 0.1232, 0.8443], ["C", "4a", 0.3353, 0.1681, 0.9598], ["H", "4a", 0.0003, 0.3671, 0.9098], ["H", "4a", 0.1114, 0.2109, 0.5083], ["H", "4a", 0.0783, 0.4253, 0.6671], ["H", "4a", 0.1117, 0.0444, 0.7757], ["H", "4a", 0.1195, 0.2747, 0.0189], ["H", "4a", 0.2272, 0.2608, 0.6815], ["H", "4a", 0.3237, 0.3902, 0.0565], ["H", "4a", 0.331, 0.2936, 0.2352], ["H", "4a", 0.4134, 0.123, 0.7427], ["H", "4a", 0.3877, 0.4534, 0.8143], ["H", "4a", 0.3684, 0.4553, 0.5129], ["O", "4a", 0.2193, 0.2128, 0.2073], ["O", "4a", 0.4118, 0.3708, 0.7511], ["O", "4a", 0.5013, 0.2103, 0.9353], ["Cl", "4a", 0.4755, 0.0411, 0.5038]], "relaxed_in": "r²SCAN+rVV10", "starting_structure": "a measured one from the Crystallography Open Database"}, "ground_state": {"method": "r²SCAN+rVV10", "program": "dft", "energy_above_hull_meV_per_atom": 250, "magnetic_order": "none"}, "notes_on_the_results": {"notes": ["Holes, whose edge lies at a point near k = (0.36, 1, −0.04): 4.17 mₑ at 4° from a, 19.5 at 4° from the normal to the ab plane and 620 along b, with a harmonic mean of 10.3. Their density-of-states mass, with all bands and valleys, is 13.3 mₑ. At the edge's own wavevector, the next band lies 0.07 eV lower. Among the states within 0.1 eV of the edge, that vertical distance falls to zero.", "The remaining notes are on the crystal's structure and ground state.", "Its volume ends 9% smaller than in the measured structure from which it began. The calculation leaves out thermal and zero-point expansion."], "on_the_method": {"known_error": "We have no test on crystals of molecules or on bands as narrow as its electrons' and holes', whose masses depend strongly on the functional, and whose real carriers often hop as small polarons."}}, "run_times": {"this_property": ["r²SCAN+rVV10 single point with band energies, 6 runs (50 atoms, 36 k-points): from 14 s (bands at 2 k-points) to 1.8 min (bands at 320 k-points) on 16 vCPUs (Intel Xeon), summing to 5.4 min.", "BoltzTraP2, band interpolation and Boltzmann transport (50 atoms, 9 bands, 321 irreducible k-points): 4 s on 4 vCPUs (AMD EPYC).", "Together these used 86 vCPU-minutes."]}}